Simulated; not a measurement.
{"formula": "Rb2KMnO4", "space_group": "Imm2", "property": "band gap", "method": {"name": "HSE06, without phonons or spin–orbit coupling", "program": "dft", "known_error": "In our tests on 44 magnetic insulators of 3d metals, HSE06 missed the measured gap, mostly an edge of absorption, by 0.7 eV on average, and was usually too wide."}, "notes": ["The least direct gap is taken within one spin.", "Excitations within a partly filled d shell can absorb light far below this gap.", "Coordinates of k are in the reciprocal axes of the conventional cell.", "The remaining notes are on the crystal's structure and ground state.", "r²SCAN+U can choose the wrong magnetic order, or give one to a crystal that really has none."], "caution": "The crystal's structure or ground state is in some doubt; see the notes after the results.", "values": {"band_gap_eV": 3.6, "gap_type": "indirect", "valence_top_at": "zone-boundary point k = (0, 1, 0)", "conduction_bottom_at": "Γ", "least_direct_gap_eV": 3.67, "least_direct_gap_at": "zone-boundary point k = (0, 1, 0)", "sizes_of_the_largest_moments_within_atomic_spheres_μB": {"Mn": 1.57}}, "structure": {"cell": {"a": 6.122, "b": 8.209, "c": 6.43}, "sites": [["Rb", "4d", 0, 0.2406, 0], ["K", "2a", 0, 0, 0.4896], ["Mn", "2b", 0, 0.5, 0.555], ["O", "4c", 0.2776, 0, 0.211], ["O", "4d", 0, 0.3277, 0.4101]], "relaxed_in": "r²SCAN+U (U = 1.7 eV on Mn)", "starting_structure": "a calculated one, made by putting other elements into a structure from the Materials Project or the Crystallography Open Database and relaxing it with the learned potential PET-OMat"}, "ground_state": {"method": "r²SCAN+U", "program": "dft", "energy_above_hull_meV_per_atom": 59, "band_gap_eV": 2.22, "magnetic_order": "ferromagnetic", "kind_of_order_is_decided_in_this_method": false}, "notes_on_the_results": {"notes": ["Both edges belong to the majority spin.", "The remaining notes are on the crystal's structure and ground state.", "The magnetic order is undecided, since the lowest states are too close to rank with confidence.", "The gap depends on the order: in r²SCAN+U and on the same k-points, another state, with opposed spins and no net moment, has a gap that is 0.15 eV wider."]}, "run_times": {"this_property": ["HSE06 single point with band energies (8 atoms, 48 k-points, bands at 5 k-points, spin-polarised): 35 s on 16 vCPUs (Intel Xeon)."]}}